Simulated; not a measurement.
{"material": "HfO2 with uncompensated vacancies on 3.12% of the O sites, as a (001) film at +2% biaxial strain", "series": ["HfO2 with n uncompensated anion vacancies, in a cell of 32 formula units, as a (001) film at +2% strain: the number n changes", "Fluorite oxides with 2 uncompensated anion vacancies, in a cell of 32 formula units, as a (001) film at +2% strain: the host changes", "HfO2 with 2 uncompensated anion vacancies, in a cell of 32 formula units, as a (001) film: the strain changes"], "method": "Plane-wave PAW DFT in our DFT code, with static nuclei, in a neutral periodic cell of 32 formula units, Hf32O62. Structures were searched with the learned potential PET-MAD, which also proposed the steps, and relaxed on r²SCAN+rVV10's forces at the k-point (¼, ¼, ¼). Values in r²SCAN, PBEsol and LDA are each relaxed again in that functional, on its own lattice, and HSE06's are single points on the r²SCAN+rVV10 structures. Energies, gaps and charges are taken on four k-points that include Γ, after a search for lower electronic states, which also tries spin in the main method, and in the others if the gap is narrow. A gap is between the last filled and the first empty level there, a defect's included. The smooth cutoff is centred at 570 eV, or 510 eV in HSE06. The film is a bulk cell with no surfaces, whose plane is held at this strain from the same composition's stress-free polar phase (positive is tensile). It can stretch and shear out of that plane. The polar phase's long axis is a, its polar and spacer layers alternate along b, and its polar axis is c. Space groups are those of the pure oxides. Each phase was tested for a plateau by relaxing its atoms further, towards 0.001 eV/Å, and then its cell if they moved, and any fall of over 0.5 meV per formula unit was kept. Coordinations are Hoppe's effective ones, with their weighted bond lengths. Uncompensated vacancies were put in one at a time, and r²SCAN+rVV10 tried each on every distinct site of each stress-free phase. The search for the tetragonal phase leans against forms in which Hf and Zr lose their eighth bond, and of two searches for a sevenfold phase, one that keeps it whole is preferred to one that half collapses. Each rival phase is clamped to the same plane, in the lowest of the orientations that fit it best. The polar phase has the film's named orientation, and is listed again in its own lowest one, which is the fair match for its rivals. Lattices are in the first one's axes. The orientations that are tried follow the pure phase's shape and symmetry, so with dopants or vacancies an untried one can lie lower. The other methods keep the main one's orientations, which needn't be their lowest, as the functionals differ in how far they favour a denser one. A phase that wasn't found may last in an orientation that fits less well. Two cells' levels are lined up by the mean electrostatic potential at their O atoms. There is no vibrational, surface or interface energy.", "known_errors": ["The checks against measurements give mean differences, for r²SCAN+rVV10 unless another method is named. Our marks were set beforehand. A value's is in brackets, and changes between compositions or stresses have to be within 50% of their size, with 80% going the right way.", "The polar phase's lattice constants, against measured ones of HfO2 with Ce, Y or Zr and of ZrO2: 0.6% off on 16 values (mark 1%). This met our marks.", "The HSE06 gap, against a film of Hf0.5Zr0.5O2: 6% too high on 1 value (mark 10%). This met our marks.", "The tetragonal phase's energy over the monoclinic's at 0 K, against the heats of that change in hot HfO2 and ZrO2: 28% too high on 2 values (mark 30%); the change is 98% off. This missed our marks.", "Whether the dopants with which one lab found a high remanent polarisation (Y, La, Sr, Ba, Nd, Sm and Er) favour polar over monoclinic HfO2, at 6.25%, more than those with a low one (Al, Ga, In, Mg, Co and Ni): 42 of 42 pairs go the right way. This met our marks. The order within either group wasn't tested.", "Which way HfO2's phases move with more Y, Sr, Ba, Mg or Ce, against experiment: 5 of 6 go the right way. This met our marks. The wrong one is Mg's.", "Other dopants weren't checked, nor the effects of vacancies or strain.", "VASP's r²SCAN+rVV10 differs by 6% on 23 energies (of 36 meV per formula unit on average).", "In undoped crystals, on 33 energies (of 47 meV per formula unit on average), the differences from the RPA are 6% for r²SCAN+rVV10, 33% for r²SCAN, 13% for PBEsol, 35% for LDA and 50% for HSE06.", "A doped cell's stress-free phases are searched twice, the second time harder. So a lower form may remain.", "Another quasi-random arrangement of the dopants changed 84 energies between phases by 24% on average, and 28 meV per formula unit at most."], "energy_over_the_polar_phase_meV_per_formula_unit": {"monoclinic (P2₁/c)": {"r²SCAN+rVV10": -66.5, "r²SCAN": -84.9, "PBEsol": -81.6, "LDA": -72.3, "HSE06": -85.3, "methods_agree_on_the_sign": "yes"}, "antipolar orthorhombic (Pbca)": {"r²SCAN+rVV10": -23.5, "r²SCAN": -18.2, "PBEsol": -21.9, "LDA": -25.2, "HSE06": -13.6, "methods_agree_on_the_sign": "yes"}, "best-oriented polar": {"r²SCAN+rVV10": -8.6, "r²SCAN": -9.3, "PBEsol": -7.5, "LDA": -6.3, "HSE06": -7.5, "methods_agree_on_the_sign": "yes"}}, "lowest_of_these": {"r²SCAN+rVV10": "monoclinic", "r²SCAN": "monoclinic", "PBEsol": "monoclinic", "LDA": "monoclinic", "HSE06": "monoclinic"}, "changes": {"from": "HfO2 with uncompensated vacancies on 3.12% of the O sites, as a (001) film at 0% biaxial strain", "the monoclinic (P2₁/c) phase's energy over that of the polar phase in the film's named orientation, in meV per formula unit": {"r²SCAN+rVV10": -36.3, "r²SCAN": -40.0, "PBEsol": -35.9, "LDA": -35.2, "HSE06": -35.6, "methods_agree_on_the_sign": "yes"}, "the antipolar orthorhombic (Pbca) phase's energy over that of the polar phase in the film's named orientation, in meV per formula unit": {"r²SCAN+rVV10": -4.0, "r²SCAN": -2.3, "PBEsol": -4.1, "LDA": -5.1, "HSE06": -0.4, "methods_agree_on_the_sign": "too close to tell"}, "the best-oriented polar phase's energy over that of the polar phase in the film's named orientation, in meV per formula unit": {"r²SCAN+rVV10": -8.6, "r²SCAN": -9.3, "PBEsol": -7.5, "LDA": -6.3, "HSE06": -7.5, "methods_agree_on_the_sign": "yes"}, "the polar phase's gap, in eV": {"r²SCAN+rVV10": -0.07, "r²SCAN": -0.06, "PBEsol": -0.06, "LDA": -0.07, "HSE06": -0.08, "methods_agree_on_the_sign": "yes"}, "the polar phase's last filled and first empty levels, in eV": {"HSE06": [0.07, -0.01]}}, "phases": {"polar orthorhombic (Pca2₁)": {"search": "PET-MAD relaxed 1 start, of which 1 kept this phase, and r²SCAN+rVV10 refined 2.", "r²SCAN+rVV10": {"a_b_c_A": [5.335, 5.115, 4.965], "angles_deg": [90.0, 90.2, 90.0], "volume_per_cation_site_A3": 33.87, "by_element": {"Hf": {"coordination": 6.5, "bond_A": 2.142, "bader_charge_e": 2.65}, "O": {"coordination": 3.4, "bond_A": 2.142, "bader_charge_e": -1.37}}, "mean_anion_shifts_from_fluorite_A": {"tetragonal_along_a": 0.38, "polar_along_c": 0.285, "antipolar_along_c": 0.288}, "mean_stress_in_the_plane_GPa": 8.7, "rms_shift_from_the_pure_phase_A": 0.04}, "r²SCAN": {"a_b_c_A": [5.35, 5.128, 4.985], "angles_deg": [90.0, 90.2, 90.0]}, "PBEsol": {"a_b_c_A": [5.332, 5.115, 4.96], "angles_deg": [90.0, 90.2, 90.0]}, "LDA": {"a_b_c_A": [5.286, 5.073, 4.909], "angles_deg": [90.0, 90.2, 90.0]}, "gap_eV": {"r²SCAN+rVV10": 1.52, "r²SCAN": 1.52, "PBEsol": 1.24, "LDA": 1.21, "HSE06": 2.09}, "lowest_sites_found": [{"what": "anion vacancy", "bonded_sites": ["Hf", "Hf", "Hf", "Hf"], "nearest_vacancy_A": 2.7}, {"what": "anion vacancy", "bonded_sites": ["Hf", "Hf", "Hf", "Hf"], "nearest_vacancy_A": 2.7}]}, "monoclinic (P2₁/c)": {"search": "PET-MAD relaxed 2 starts, of which 2 kept this phase, and r²SCAN+rVV10 refined 3.", "r²SCAN+rVV10": {"a_b_c_A": [5.335, 5.115, 5.107], "angles_deg": [90.1, 99.6, 90.0], "volume_per_cation_site_A3": 34.35, "by_element": {"Hf": {"coordination": 6.5, "bond_A": 2.122, "bader_charge_e": 2.64}, "O": {"coordination": 3.4, "bond_A": 2.124, "bader_charge_e": -1.36}}, "mean_stress_in_the_plane_GPa": 0.1}, "r²SCAN": {"a_b_c_A": [5.35, 5.128, 5.121], "angles_deg": [90.1, 99.7, 90.0]}, "PBEsol": {"a_b_c_A": [5.332, 5.115, 5.108], "angles_deg": [90.1, 99.9, 90.0]}, "LDA": {"a_b_c_A": [5.286, 5.073, 5.065], "angles_deg": [90.1, 100.0, 90.0]}, "gap_eV": {"r²SCAN+rVV10": 1.4, "r²SCAN": 1.43, "PBEsol": 1.01, "LDA": 0.89, "HSE06": 1.99}, "last_filled_and_first_empty_levels'_shifts_from_the_polar_phase_eV": {"HSE06": [0.3, 0.21]}, "lowest_sites_found": [{"what": "anion vacancy", "bonded_sites": ["Hf", "Hf", "Hf", "Hf"], "nearest_vacancy_A": 4.2}, {"what": "anion vacancy", "bonded_sites": ["Hf", "Hf", "Hf"], "nearest_vacancy_A": 4.2}]}, "antipolar orthorhombic (Pbca)": {"search": "PET-MAD relaxed 2 starts, of which 2 kept this phase, and r²SCAN+rVV10 refined 3.", "r²SCAN+rVV10": {"a_b_c_A": [5.335, 5.115, 4.908], "volume_per_cation_site_A3": 33.49, "by_element": {"Hf": {"coordination": 6.6, "bond_A": 2.144, "bader_charge_e": 2.65}, "O": {"coordination": 3.4, "bond_A": 2.143, "bader_charge_e": -1.37}}, "mean_stress_in_the_plane_GPa": 8.1}, "r²SCAN": {"a_b_c_A": [5.35, 5.128, 4.926]}, "PBEsol": {"a_b_c_A": [5.332, 5.115, 4.907]}, "LDA": {"a_b_c_A": [5.286, 5.073, 4.862]}, "gap_eV": {"r²SCAN+rVV10": 1.58, "r²SCAN": 1.55, "PBEsol": 1.28, "LDA": 1.23, "HSE06": 2.15}, "last_filled_and_first_empty_levels'_shifts_from_the_polar_phase_eV": {"HSE06": [-0.09, -0.03]}, "lowest_sites_found": [{"what": "anion vacancy", "bonded_sites": ["Hf", "Hf", "Hf", "Hf"], "nearest_vacancy_A": 2.7}, {"what": "anion vacancy", "bonded_sites": ["Hf", "Hf", "Hf", "Hf"], "nearest_vacancy_A": 2.7}]}, "tetragonal (P4₂/nmc)": {"search": "PET-MAD relaxed 1 start, of which 0 kept this phase, and r²SCAN+rVV10 refined 1.", "not_found": "In r²SCAN+rVV10 it relaxed to a structure nearer to the monoclinic phase. It ended 0.04 Å rms from the pure monoclinic phase, with 0 atoms over 0.7 Å from its sites, and 7% of the way to the polar phase. That end lies at -61.7 meV per formula unit from the polar phase."}, "non-polar orthorhombic (Pbcn)": {"search": "PET-MAD relaxed 2 starts, of which 0 kept this phase, and r²SCAN+rVV10 refined 1.", "not_found": "In r²SCAN+rVV10 it relaxed to a structure nearer to the polar phase. It ended 0.04 Å rms from the pure polar phase, with 0 atoms over 0.7 Å from its sites, and 5% of the way to the monoclinic phase. That end lies at -4.4 meV per formula unit from the polar phase."}, "best-oriented polar": {"search": "PET-MAD relaxed 2 starts, of which 2 kept this phase, and r²SCAN+rVV10 refined 3.", "r²SCAN+rVV10": {"a_b_c_A": [5.335, 5.115, 4.95], "volume_per_cation_site_A3": 33.77, "by_element": {"Hf": {"coordination": 6.4, "bond_A": 2.138, "bader_charge_e": 2.65}, "O": {"coordination": 3.4, "bond_A": 2.138, "bader_charge_e": -1.37}}, "mean_stress_in_the_plane_GPa": 7.1}, "r²SCAN": {"a_b_c_A": [5.35, 5.128, 4.967]}, "PBEsol": {"a_b_c_A": [5.332, 5.115, 4.947]}, "LDA": {"a_b_c_A": [5.286, 5.073, 4.901]}, "gap_eV": {"r²SCAN+rVV10": 1.53, "r²SCAN": 1.52, "PBEsol": 1.24, "LDA": 1.21, "HSE06": 2.1}, "last_filled_and_first_empty_levels'_shifts_from_the_polar_phase_eV": {"HSE06": [-0.04, -0.03]}}}, "r²SCAN+rVV10_structure_of_the_polar_phase": {"cell_A": [[10.669, 0.0, 0.0], [0.0, 10.23, 0.0], [-0.033, 0.0, 9.93]], "fractional_positions": {"Hf": "0.0183 0.0078 0.0015; 0.0167 0.0087 0.4983; 0.9801 0.2458 0.2528; 0.9838 0.2420 0.7507; 0.0167 0.5080 0.9995; 0.0162 0.5090 0.5016; 0.9836 0.7421 0.2505; 0.9844 0.7433 0.7514; 0.2337 0.0067 0.2465; 0.2336 0.0066 0.7501; 0.2672 0.2389 0.0016; 0.2678 0.2418 0.4965; 0.2344 0.5066 0.2498; 0.2339 0.5060 0.7512; 0.2665 0.7411 0.9986; 0.2658 0.7421 0.5005; 0.5145 0.0097 0.0006; 0.5160 0.0078 0.4987; 0.4856 0.2410 0.2452; 0.4841 0.2426 0.7502; 0.5159 0.5081 0.9995; 0.5153 0.5073 0.4999; 0.4837 0.7422 0.2500; 0.4845 0.7424 0.7502; 0.7333 0.0077 0.2510; 0.7339 0.0081 0.7509; 0.7667 0.2425 0.9994; 0.7645 0.2419 0.5009; 0.7327 0.5094 0.2505; 0.7345 0.5079 0.7507; 0.7662 0.7427 0.9998; 0.7659 0.7421 0.5012", "O": "0.1147 0.1428 0.3663; 0.1360 0.1437 0.6241; 0.1155 0.1462 0.8828; 0.0673 0.4073 0.1791; 0.1826 0.4089 0.4308; 0.0659 0.4098 0.6817; 0.1839 0.4108 0.9324; 0.1365 0.6430 0.1253; 0.1132 0.6422 0.3748; 0.1369 0.6426 0.6253; 0.1139 0.6423 0.8748; 0.0661 0.9113 0.1820; 0.1824 0.9097 0.4341; 0.0656 0.9115 0.6814; 0.1818 0.9062 0.9266; 0.3660 0.1067 0.3660; 0.3857 0.1067 0.6239; 0.3653 0.1032 0.8815; 0.3151 0.3363 0.1824; 0.4325 0.3402 0.4311; 0.3161 0.3392 0.6802; 0.4334 0.3401 0.9304; 0.3858 0.6062 0.1246; 0.3629 0.6074 0.3742; 0.3870 0.6076 0.6246; 0.3642 0.6069 0.8742; 0.3176 0.8419 0.1776; 0.4329 0.8402 0.4305; 0.3165 0.8410 0.6810; 0.4340 0.8397 0.9308; 0.6364 0.1432 0.1251; 0.6141 0.1429 0.3751; 0.6358 0.1425 0.6252; 0.6141 0.1435 0.8750; 0.5654 0.4116 0.1805; 0.6832 0.4100 0.4310; 0.5663 0.4086 0.6808; 0.6831 0.4097 0.9308; 0.6357 0.6448 0.1248; 0.6129 0.6430 0.3750; 0.6370 0.6418 0.6249; 0.6142 0.6429 0.8746; 0.5636 0.9123 0.1828; 0.6831 0.9094 0.4305; 0.5667 0.9092 0.6797; 0.6836 0.9110 0.9323; 0.8910 0.1109 0.1242; 0.8628 0.1080 0.3749; 0.8863 0.1074 0.6244; 0.8644 0.1075 0.8745; 0.8144 0.3421 0.1807; 0.9325 0.3413 0.4329; 0.8164 0.3401 0.6816; 0.9323 0.3416 0.9299; 0.8864 0.6076 0.1252; 0.8632 0.6083 0.3752; 0.8870 0.6082 0.6253; 0.8638 0.6074 0.8748; 0.8161 0.8416 0.1808; 0.9329 0.8413 0.4309; 0.8161 0.8405 0.6820; 0.9341 0.8391 0.9325"}}, "run_times": ["one phase's search with PET-MAD, and its r²SCAN+rVV10 relaxations in our DFT code, 5 runs (96 atoms): 79 to 106 s each on 4 vCPUs (AMD EPYC).", "r²SCAN+rVV10 single points in our DFT code with a vacancy on each distinct site, and relaxations with steps from PET-MAD, 10 runs (94 to 95 atoms): 185 to 2,842 s each on 4 vCPUs (AMD EPYC).", "tighter r²SCAN+rVV10 relaxations of the phases in our DFT code, 5 runs (94 atoms): 71 to 177 s each on 8 vCPUs (AMD EPYC, Intel Xeon).", "one phase's r²SCAN+rVV10 relaxations in our DFT code as a clamped film, with starts and steps from PET-MAD, 6 runs (94 atoms): 437 to 4,197 s each on 8 vCPUs (AMD EPYC, Intel Xeon).", "r²SCAN+rVV10 single points in our DFT code, with a search for lower electronic states and Bader charges (94 atoms): 5,494 s on 8 vCPUs (AMD EPYC 9755).", "the phases, bands and saddle relaxed again in r²SCAN, in our DFT code, with steps from PET-MAD (94 atoms): 8,826 s on 8 vCPUs (Intel Xeon).", "tighter r²SCAN relaxations of the phases in our DFT code (94 atoms): 252 s on 8 vCPUs (AMD EPYC 9755).", "r²SCAN single points in our DFT code, with a search for lower electronic states (94 atoms): 841 s on 8 vCPUs (AMD EPYC 9755).", "the phases, bands and saddle relaxed again in PBEsol, in our DFT code, with steps from PET-MAD (94 atoms): 9,018 s on 8 vCPUs (AMD EPYC 9755).", "tighter PBEsol relaxations of the phases in our DFT code (94 atoms): 215 s on 8 vCPUs (AMD EPYC 9755).", "PBEsol single points in our DFT code, with a search for lower electronic states (94 atoms): 215 s on 8 vCPUs (AMD EPYC 9755).", "the phases, bands and saddle relaxed again in LDA, in our DFT code, with steps from PET-MAD (94 atoms): 10,320 s on 8 vCPUs (AMD EPYC 9755).", "tighter LDA relaxations of the phases in our DFT code (94 atoms): 161 s on 8 vCPUs (AMD EPYC 9755).", "LDA single points in our DFT code, with a search for lower electronic states (94 atoms): 187 s on 8 vCPUs (AMD EPYC 9755).", "HSE06 single points in our DFT code, with a search for lower electronic states (94 atoms): 236 s on one H100."]}